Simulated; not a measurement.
{"formula": "Na2ZnGe2Se6", "space_group": "I4/mcm", "property": "the gap in a hybrid whose share of exact exchange follows the crystal's screening", "method": {"name": "a dielectric-dependent hybrid, starting from the crystal as relaxed in r²SCAN+rVV10", "program": "dft", "run_in": "DD-r²SCANH with spin–orbit coupling", "in_general": "DD-r²SCANH is r²SCAN with a share 1/ε∞ of exact exchange at every range. Elements beyond Ni bring spin–orbit coupling, except beside some lanthanides. Zero-point motion, narrowing wide gaps by up to 1 eV, is omitted. Allowing for both, over 39 solids (Riemelmoser et al., 2026, Nat. Commun. 17, 8323) its mean error was 0.1 eV for gaps under 4.5 eV and 0.4 above. HSE06 rivals it only below 2 eV. The DFT code gives the permittivity and the levels, and our own scripts find the band edges among them.", "caveats": ["This hybrid has no fitted number, but its authors chose r²SCAN as its base by agreement with measured band gaps, and this crystal may have been among those compared."]}, "values": {"band_gap_by_DD-r²SCANH_in_eV": 2.62, "excess_of_the_least_direct_gap_over_the_band_gap_by_DD-r²SCANH_in_eV": 0.18, "electronic_permittivity_by_r²SCAN": 5.78}, "structure": {"cell": {"a": 7.745, "c": 18.72}, "sites": [["Na", "8f", 0, 0, 0.1163], ["Zn", "4b", 0, 0.5, 0.25], ["Ge", "8g", 0, 0.5, 0.0857], ["Se", "8h", 0.164, 0.664, 0], ["Se", "16l", 0.1691, 0.6691, 0.3379]], "relaxed_in": "r²SCAN+rVV10", "starting_structure": "a measured one from the Crystallography Open Database"}, "notes_on_the_results": {"notes": ["The DFT code calculated the crystal as relaxed in r²SCAN+rVV10, with no atom moved, in the dielectric-dependent hybrid DD-r²SCANH, which here is r²SCAN with 17.3% exact exchange at every range.", "That share is the inverse of the electronic permittivity, which by perturbation theory in r²SCAN is 5.78, the mean of the principal values 5.15, 5.15 and 7.03.", "Band gap in DD-r²SCANH, with spin–orbit coupling: 2.62 eV, indirect, from a point near k = (0.21, 0.21, 0) to the zone-boundary point k = (0, 0, 1). The least direct gap is 2.80 eV, at the zone-boundary point k = (0, 0, 1). Without the coupling the band gap is 2.65 eV. The change that the coupling makes was found on a coarser k-mesh. Here k is in the reciprocal axes of the conventional cell."]}, "run_times": {"this_calculation": ["r²SCAN DFPT permittivity and Born charges with their ground state (22 atoms, 32 k-points, further k-points of its own for the field's response): 46 s on 16 vCPUs (AMD EPYC).", "r²SCAN-based global hybrid single point with band energies, 2 runs (22 atoms, bands at 7 k-points): 4.7 min (9 k-points) and 6.2 min (3×3×3 k-mesh) on 16 vCPUs (Intel Xeon).", "r²SCAN+SOC single point with band energies (22 atoms, 16 k-points, with a search for the band edges over many further k-points): 46 s on 16 vCPUs (AMD EPYC).", "r²SCAN-based global hybrid+SOC single point with band energies (22 atoms, 9 k-points, bands at 3 k-points): 5.8 min on 32 vCPUs (AMD EPYC).", "Together these used 6.4 vCPU-hours."]}}